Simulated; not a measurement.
{"formula": "SrLa2Al2O7", "space_group": "I4/mmm", "property": "surface energy and band edges", "of": {"face": "(1 0 1)", "termination": "half a plane of Sr, with O at 0.37 Å beneath it as cut"}, "method": {"name": "r²SCAN on a slab, with HSE06 for the band edges that are marked so", "program": "dft", "known_error": "In our tests on ten faces, ionisation energies were on average 0.4 eV off in HSE06 and 0.8 in r²SCAN, and up to 1.1 and 1.7 too low (MgO), and seven faces' affinities 0.3 and 0.4 eV off on average, and up to 0.9 and 1.2; the surface energy is untested."}, "notes": ["The cut leaves half of one plane on each side, and a face that ends in a whole plane can have very different values.", "The cut breaks 15.3 La–O (2.51 to 2.69 Å), 15.3 Sr–O (2.65 to 2.77 Å) and 5.1 Al–O (1.89 Å) bonds per nm², for the two new faces together.", "The slab is bare and stoichiometric. A learned potential (PET-OMat) chose its cut and starting positions, from which r²SCAN relaxed it, with its middle held. A reconstruction may have been missed.", "The remaining notes are on the crystal's structure and ground state.", "The gap in r²SCAN is typically 20 to 30% too narrow, by our tests."], "structure": {"cell": {"a": 3.751, "c": 20.582}, "sites": [["Sr", "2a", 0, 0, 0], ["La", "4e", 0, 0, 0.1801], ["Al", "4e", 0, 0, 0.4107], ["O", "2b", 0, 0, 0.5], ["O", "4e", 0, 0, 0.2992], ["O", "8g", 0, 0.5, 0.099]], "relaxed_in": "r²SCAN", "starting_structure": "a calculated one from the Materials Project", "slab": {"atoms": 120, "thickness_A": 18.5, "surface_cell": {"a": 7.5, "b": 10.63, "gamma": 100.2}}}, "values": {"surface_energy_J_per_m2": 1.44, "ionisation_energy_eV": 3.84, "electron_affinity_eV": 0.53, "ionisation_energy_hse06_eV": 4.49, "electron_affinity_hse06_eV": 0.12, "tensile_surface_stress_averaged_over_directions_N_per_m": 1.8, "outer_atoms_move_out_from_slab_middle_A": {"Sr": -0.19}}, "ground_state": {"method": "r²SCAN", "program": "dft", "energy_above_hull_meV_per_atom": 8, "magnetic_order": "none"}, "notes_on_the_results": {"notes": ["Another cut of this face gives 1.42 J/m², as the mean of its two sides."]}, "run_times": {"this_property": ["The learned potential PET-OMat, first guess at the structure, which DFT may not use (12 atoms): 14 s on 4 vCPUs (Intel Xeon).", "The learned potential PET-OMat, screening and relaxations of candidate slabs, 3 runs (at most 128 atoms): from 82 s (1 face) to 9.1 min (13 faces) on 16 vCPUs (AMD EPYC), summing to 13 min.", "r²SCAN relaxation in a fixed cell, 2 runs (25 k-points, cell with vacuum, 4 steps): 9 s (24 atoms) and 43 s (36 atoms) on 4 vCPUs (Intel Xeon).", "r²SCAN single point, 3 runs: from 9 s (12 atoms, 108 k-points) to 28 s (24 atoms, 36 k-points, cell with vacuum) on 4 vCPUs, summing to 58 s.", "r²SCAN single point with band energies, 2 runs: 5 s (12 atoms, 49 k-points, bands at 1 k-point) and 38 s (36 atoms, 36 k-points, bands at 23 k-points, cell with vacuum) on 4 vCPUs.", "HSE06 single point with band energies (12 atoms, 49 k-points, bands at 4 k-points): 9 s on 16 vCPUs (AMD EPYC).", "r²SCAN single point, 6 runs: from 12 s (12 atoms, 84 k-points) to 34 s (36 atoms, 8 k-points, cell with vacuum) on 4 vCPUs (AMD EPYC), summing to 2.2 min.", "r²SCAN single point, 8 runs (cell with vacuum): from 17 s (72 atoms, 4 k-points) to 61 s (144 atoms, 6 k-points) on 16 vCPUs (AMD EPYC), summing to 4.0 min.", "HSE06 single point, 4 runs (cell with vacuum): from 21 s (24 atoms, 16 k-points) to 2.3 min (96 atoms, 4 k-points) on 16 vCPUs (AMD EPYC), summing to 5.3 min.", "r²SCAN relaxation in a fixed cell, 6 runs (cell with vacuum): from 19 s (36 atoms, 10 k-points, 6 steps) to 1.8 min (144 atoms, 6 k-points, 8 steps) on 16 vCPUs (AMD EPYC), summing to 5.8 min.", "r²SCAN single point with band energies, 3 runs (cell with vacuum): from 40 s (60 atoms, 12 k-points, bands at 24 k-points) to 2.6 min (144 atoms, 6 k-points, bands at 17 k-points) on 16 vCPUs (AMD EPYC), summing to 4.8 min.", "Together these used 9.2 vCPU-hours.", "These runs were for 4 cuts of its faces together."]}}